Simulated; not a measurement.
{"formula": "K2PuCl6", "space_group": "C2/m", "property": "orbital make-up of the electronic states", "method": {"name": "r²SCAN+U (U = 1 eV on Pu), with Löwdin's projections of the states", "program": "dft", "known_error": "We haven't tested it with a U on an f shell, and without a U another choice of orbitals often changes a share by 10 to 60% of itself, and typically moves a centre by 0.1 eV, or by 0.3 for an early metal's d and 0.7 for a metal's p."}, "notes": ["The DFT code projects the states on free atoms' orbitals, made orthogonal by Löwdin's method, and our own script averages over energy, so counts and shares are approximate.", "A shell's centre is the mean energy of the middle 80% of its filled states, over all its element's atoms, and its marks are the means around their 10% and 90% points. Its count includes its share of the bonds, so a formally empty shell has one too.", "Energies are from the valence-band top, and states are counted down to −12 eV, or −17 for K 3p, Pu 6d and Cl 3p. A shell may have gaps between its marks, so its centre is a mean and needn't be a level. Weight in a distant band can pull a mark far out, and the centre too.", "The U lowers the filled states of the shell that it acts on and raises the empty ones, so these figures depend on its size.", "In reality the 5f states of Pu are much changed by spin–orbit coupling and by correlation, which are left out, so their figures are only a rough guide.", "The shares of the highest filled and the lowest empty state are means over any states that are degenerate with them. Those within 0.3 eV can differ, since a flatter band nearby can outweigh that state.", "The rest of the states lies in shells that aren't named, such as most elements' outer s, or in no orbital, as between the atoms. Most metals' empty p shells aren't projected on, so their neighbours' counts and shares take in part of that weight.", "The d shell of Pu is wide enough to take in part of the neighbours' states, so its weight in the filled states can be too high.", "The remaining notes are on the crystal's structure and ground state.", "A real form can lie above another if it is made at high pressure or temperature. DFT can also misrank two forms, as r²SCAN puts rutile above anatase, and hcp Co above bcc.", "With spin–orbit coupling a gap in r²SCAN+U is usually too narrow, so it needn't be nearer the real one than the gap without.", "r²SCAN+U can choose the wrong magnetic order, or give one to a crystal that really has none."], "caution": "The crystal's structure or ground state is in some doubt; see the notes after the results.", "values": {"filled_shells": {"K 3p": {"electrons_per_atom": 6.0, "centre_eV": -11.77, "lower_mark_eV": -11.8, "upper_mark_eV": -11.7}, "Pu 6d": {"electrons_per_atom": 2.3, "centre_eV": null, "lower_mark_eV": null, "upper_mark_eV": -1.8}, "Pu 5f": {"electrons_per_atom": 4.8, "centre_eV": -1.46, "lower_mark_eV": -2.2, "upper_mark_eV": -0.2}, "Cl 3p": {"electrons_per_atom": 5.4, "centre_eV": -1.44, "lower_mark_eV": -2.4, "upper_mark_eV": -0.6}}, "shares_within_0.3_eV_of_the_valence_band_top_percent": {"Cl 3p": 57, "Pu 5f": 41, "the rest": 2}, "shares_within_0.3_eV_of_the_conduction_band_bottom_percent": {"Pu 5f": 85, "Cl 3p": 13, "the rest": 2}, "shares_of_the_highest_filled_state_percent": {"Cl 3p": 64, "Pu 5f": 35, "the rest": 2}, "shares_of_the_lowest_empty_state_percent": {"Pu 5f": 91, "Cl 3p": 8, "the rest": 1}, "other_spins_edge_below_the_valence_band_top_eV": 0.52, "other_spins_edge_above_the_conduction_band_bottom_eV": 1.11, "top_and_bottom_have_opposite_spins": false}, "structure": {"cell": {"a": 12.845, "b": 7.346, "c": 7.396, "beta": 126.44}, "sites": [["K", "4i", 0.2506, 0, 0.7362], ["Pu", "2a", 0, 0, 0], ["Cl", "4i", 0.2423, 0, 0.1515], ["Cl", "8j", 0.0504, 0.2519, 0.2886]], "relaxed_in": "r²SCAN+U (U = 1 eV on Pu)", "starting_structure": "a measured one from the Crystallography Open Database"}, "ground_state": {"method": "r²SCAN+U", "program": "dft", "energy_above_hull_meV_per_atom": 17, "magnetic_order": "ferromagnetic", "kind_of_order_is_decided_in_this_method": false}, "notes_on_the_results": {"notes": ["Part of Pu 6d lies far down, among the s bands, which pull its lower mark down to −13.8 eV, and can pull its centre too, which comes out at −4.76 eV, so neither is given as a value.", "The highest energy at which K 3p holds most of the states is −11.69 eV, and the next band begins 8.75 eV above that.", "The remaining notes are on the crystal's structure and ground state.", "The crystal's relaxation moved far from the starting structure.", "Started from a learned potential's guess instead, DFT relaxes the crystal into another form, with space group C2/m and 31.05 Å³ per atom, which is 6 meV per atom lower.", "The crystal lies 17 meV per atom above another structure of this formula, one from Alexandria in space group P2_1/c.", "The ground state's moments on plutonium are the spins alone, without the orbital moments that spin–orbit coupling brings. The real moments on plutonium, and their order, may be quite different, or they may vanish.", "The magnetic order is undecided, since the lowest states are too close to rank with confidence. The spins lie 7.3 Å or more apart and hardly couple, so they would be paramagnetic at all but the lowest temperatures.", "The electrons with a U may settle in several states, and this is the lowest that a search found in this cell."]}, "run_times": {"this_property": ["r²SCAN+U single point with density of states (9 atoms, 100 k-points, 900-point k-mesh for the density of states, spin-polarised): 48 s on 16 vCPUs (AMD EPYC)."]}}